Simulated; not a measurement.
{"reaction": "[Zr(OH)₄(H₂O)₂] + C₂H₆O₂ ⇌ [Zr(C₂H₅O₂)(OH)₃(H₂O)] + 2 H₂O", "what": "Exchange of hydroxide, oxide or water for C₂H₆O₂, to give Zr(IV) with 1 × ethylene glycol, at a net charge of 0", "ligand": {"name": "ethylene glycol", "as_a_neutral_molecule": "C₂H₆O₂", "SMILES_without_its_movable_protons,_and_with_its_donors_numbered": "[O-:1]CC[O-:2]"}, "about": "An equilibrium in water at 25 °C and infinite dilution, of the sort that decides what wet etches, cleans and polishes dissolve and keep in solution. A complex here has one central atom, and is given in its lowest form found, with whatever number of bound waters that has. Ions and ligands are crossed to fill series, so many of these species would really precipitate, polymerise or react further, or form too slowly to be seen, and none of that is considered.", "series": ["Exchange of hydroxide, oxide or water for C₂H₆O₂, to give M(IV) with 1 × ethylene glycol, at a net charge of 0", "Exchange of hydroxide, oxide or water for L, with a charge of 0, to give Zr(IV) with 1 × L, at a net charge of 0", "Exchange of hydroxide, oxide or water for C₂H₆O₂, to give Zr(IV) with n × ethylene glycol, at a net charge of 0", "Exchange of hydroxide, oxide or water for C₂H₆O₂, to give Zr(IV) with 1 × ethylene glycol, at a net charge of q"], "method": {"solvent": "There are two models of the water, both inside a continuum. The fuller one gives each solute 12 explicit outer waters, beyond any that are bound to its centre. The other has no outer waters. The continuum has no hydrogen bonds, and hydrates small or highly charged ions too weakly, so without outer waters a reaction that neutralises charge is often too favourable by many powers of ten.", "structures": "The learned potential OrbMol-v2, with a cheap continuum and corrections from DFT, searched the number of bound waters, the donors, the protons' places, the shape and the conformation. The lowest forms were then relaxed in B3LYP-D4 by PySCF, in C-PCM water with SMD's radii, with def2-SVP on H to F, def2-TZVP on heavier atoms (less the main groups' f functions), and diffuse functions on N, chalcogens and halogens. They were ranked by their free energy in ωB97M-V, the main method, less 8 kJ/mol for each bound water, which is our estimate of its gain from outer waters. The lowest was given outer waters, as were any close second and any likely form with one or two more bound waters, which may last only among outer ones. The lowest of those was then taken, by that method and the potential's vibrations, or by DFT's own where those were in doubt. It's used in every method. The model with no outer waters uses the form from which that cluster was begun, which needn't be its own lowest. Except under its clusters, a species is described below as it is with no outer waters.", "outer_waters": "The learned potential searched about 250 arrangements of the outer waters on that form, and B3LYP-D4 relaxed the whole of the likeliest cluster in which the solute keeps its protons and ligands. Its vibrations are from one-sided differences of DFT's forces, less the potential's estimate of their anharmonic error. A solute X has the chemical potential of X(H₂O)₁₂, less that of (H₂O)₁₂ at a twelfth of the liquid's concentration. One minimum so stands for the liquid's many arrangements. Bound waters may come off as it relaxes, which leaves more than 12 outer ones, and those further ones are subtracted at water's own chemical potential. The solute's conformation isn't searched again among the waters, so it may keep an inner hydrogen bond that they would really open. A free ligand, or an ion with only water's ligands, usually has the mean of two or three independent searches. Any CCSD(T) value with outer waters is ωB97M-V's, plus what CCSD(T) changes in the reaction without them, in which each proton is for this counted as H₃O⁺ less H₂O. There is none if a species has another form among the waters.", "free_energies": "All methods share the terms for nuclear motion: a rigid rotor with B3LYP-D4's unscaled harmonic vibrations, from differences of its forces, with Grimme's free-rotor entropy for modes under about 100 cm⁻¹. Small imaginary wavenumbers, which waters' nearly free turns often give, count as real. The terms include the spin's multiplicity and the symmetry number, which for a complex and its clusters is that of its donors on the nearest ideal polyhedron, halved if it's chiral and its ligand isn't. A linear complex has the whole molecule's, if that is larger. Other forms, conformers and orbital degeneracy aren't counted. Solutes are at 1 mol/L, and water is the pure liquid.", "stand_ins": "So it searched again, with a closed-shell element standing in for the centre, for the outer waters of [Zr(OH)₄(H₂O)₂], and for the outer waters of [Zr(C₂H₅O₂)(OH)₃(H₂O)]. DFT relaxed both results with the real element, and the second was taken if it was clearly lower or a new form.", "energies": "Final energies are single points by PySCF, in the def2-TZVPD basis with density fitting, in SMD's continuum of water at 25 °C, with SMD18's radii for Br and I and at least 2 Å for each metal. Elements past Kr have def2's scalar-relativistic core potentials, and there is no other relativity, no spin–orbit coupling and no counterpoise correction. The second continuum is C-PCM, with 1.2 times the van der Waals radii (1.32 Å for H, and at least 2.4 Å for metals) and no surface tensions. The values in a vacuum are on the same structures. There most ions with two or more negative charges don't bind their last electrons, which only the basis holds in. CCSD(T) is a composite estimate of its basis limit in a vacuum, with ωB97M-V's solvation energy added: Hartree–Fock in quadruple zeta, MP2's correlation extrapolated from triple and quadruple zeta (both by PySCF), and Psi4's DLPNO-CCSD(T) less its local MP2 in triple zeta, with its normal cut-offs, but for a tight one on pairs and looser ones on triples. The bases are jun-cc-pV(n+d)Z for H, B to F and Al to Cl, cc-pwCVnZ for the d block, and aug-cc-pwCVnZ less its highest diffuse shell for the heavier p block, with core potentials from Cu on. The d block's outer cores and the heavier p block's d shells are correlated, and other cores are frozen. On 14 small reactions of ours, the local approximation was 0.014 eV (0.6% of their mean size) from canonical CCSD(T) on average, and at most 0.04 eV (3%), and bound every complex a little too weakly. ", "water": "With outer waters, a water molecule's chemical potential is the step from (H₂O)₁₂ to (H₂O)₁₃, by the means of about 16 searches of each. Without them, it's that of one molecule in the continuum, at 55.34 mol/L.", "properties": "Charges, spins and Wiberg's bond orders are of ωB97M-V's orbitals in SMD, in intrinsic atomic orbitals that are built on the free atoms' Hartree–Fock orbitals. The frontier levels are that calculation's too, where the lowest empty one is often a diffuse state, and the dipole is about the centre of mass.", "tests": "Of 464 species that were searched again with twice the starts, 13 came out over 14 kJ/mol lower with outer waters, which is 2.5 powers of ten in a constant, and 13 as much higher. The largest fall was 25 kJ/mol. Of 925 searches of outer waters on ions that had several, 1 ended over 25 kJ/mol above their middle one, or the lower of two. Such a stray is left out, but wouldn't be noticed in a complex with a ligand, which nearly always has only one. In 189 reactions with no outer waters, ωB97M-V/def2-QZVPPD was 2.9 kJ/mol from the main method on average (4.2% of their free energies' mean size). In 189 reactions with no outer waters, ωB97M-V by Psi4 was 0.9 kJ/mol from the main method on average (1.3% of their free energies' mean size).", "runs": "The runs below include those on rival forms, whose warnings needn't apply to the forms that are used."}, "results": [{"model": "with 12 outer waters", "equation": "[Zr(OH)₄(H₂O)₂] + C₂H₆O₂ ⇌ [Zr(C₂H₅O₂)(OH)₃(H₂O)] + 2 H₂O", "known_error": "We found too few measured constants of this sort to check it. As a rough guide, this is the check of our binding constants. Against 553 binding constants that were measured, or follow from measured constants, ωB97M-V's values with 12 outer waters were 2.5 powers of ten off on average (50% of their mean size), with a mean error of +1.8.", "scatter": "Independent searches of one solute's outer waters scatter by about 6 kJ/mol, which here is a standard deviation of about 1.3 in the value.", "log₁₀ K of exchange": {"ωB97M-V": 1.4, "PBE0-D3(BJ)": 2.3, "r²SCAN-D4": 1.3, "CCSD(T)": 2.1}, "agreement": "The 4 methods agree in sign, and span 1.0, or 71% of ωB97M-V's value. They share the structures and the model of the water, whose errors aren't in that spread."}, {"model": "with no outer waters", "equation": "[Zr(OH)₄(H₂O)₂] + C₂H₆O₂ ⇌ [Zr(C₂H₅O₂)(OH)₃(H₂O)] + 2 H₂O", "known_error": "We found too few measured constants of this sort to check it. As a rough guide, this is the check of our binding constants. Against 553 binding constants that were measured, or follow from measured constants, ωB97M-V's values with no outer waters were 9.3 powers of ten off on average (185% of their mean size), with a mean error of +9.3.", "log₁₀ K of exchange": {"ωB97M-V": 1.1, "PBE0-D3(BJ)": 1.5, "r²SCAN-D4": 1.3, "LC-ωPBE-D3(BJ)": 1.8, "CCSD(T)": 1.8}, "agreement": "The 5 methods agree in sign, and span 0.7, or 64% of ωB97M-V's value. They share the structures and the model of the water, whose errors aren't in that spread.", "in_another_continuum": {"ωB97M-V in C-PCM": 0.8}}], "free_energy's_parts_kJ_per_mol": {"ωB97M-V energy in a vacuum": 13.1, "ωB97M-V SMD solvation": -19.4, "B3LYP-D4 nuclear motion, with spin and symmetry": -0.1, "total with no outer waters": -6.4, "ωB97M-V change to the model with outer waters": -1.7, "total with 12 outer waters": -8.1}, "species": [{"species": "[Zr(OH)₄(H₂O)₂]", "spin": "singlet", "coordination_number": 6, "shape": "distorted octahedral", "opposite_each_other": ["H₂O and OH", "H₂O and OH", "OH and OH"], "bonds_to_the_centre": [{"donor": "OH", "B3LYP-D4_lengths_Å": [2.015, 2.015, 2.033, 2.061], "ωB97M-V_bond_orders": [0.83, 0.83, 0.79, 0.7]}, {"donor": "H₂O", "B3LYP-D4_lengths_Å": [2.362, 2.386], "ωB97M-V_bond_orders": [0.27, 0.25]}], "ωB97M-V_charges_e": {"Zr": 1.71, "H₂O, on average": 0.15, "OH, on average": -0.51}, "most_positive_proton": {"on": "O", "ωB97M-V_charge_e": 0.434, "B3LYP-D4_bond_length_Å": 0.97}, "ωB97M-V_levels_eV": {"highest filled": -10.62, "lowest empty": 0.563}, "ωB97M-V_dipole_D": 12.21, "ωB97M-V_SMD_solvation_energy_kJ_per_mol": -176.8, "CCSD_T1_diagnostic": 0.0161, "B3LYP-D4_zero_point_energy_kJ_per_mol": 250.1, "symmetry_number": 2, "searched": {"relaxations by the learned potential": 264, "constitutions ranked by DFT": 14, "forms that DFT began to relax": 6}, "other_forms": [{"form": "[Zr(OH)₄(H₂O)]", "spin": "singlet", "shape": "trigonal bipyramidal", "donors": {"OH": 4, "H₂O": 1}, "free_energy_above_it_with_no_outer_waters_kJ_per_mol": {"ωB97M-V": 7.4, "PBE0-D3(BJ)": 0.7, "r²SCAN-D4": 7.3, "LC-ωPBE-D3(BJ)": 3.1}}, {"form": "[Zr(OH)₄(H₂O)₃]", "spin": "singlet", "shape": "capped octahedral", "donors": {"H₂O": 3, "OH": 4}, "free_energy_above_it_with_no_outer_waters_kJ_per_mol": {"ωB97M-V": 27.1, "PBE0-D3(BJ)": 32.0, "r²SCAN-D4": 24.3, "LC-ωPBE-D3(BJ)": 34.2}}], "its_clusters_with_outer_waters": [{"hydrogen_bonds_given_to_the_outer_waters": 7, "hydrogen_bonds_taken_from_them": 5, "ωB97M-V_charge_on_them_e": 0.01, "B3LYP-D4_bonds_to_the_centre_Å": {"OH": [2.018, 2.043, 2.054, 2.1], "H₂O": [2.294, 2.315]}, "ωB97M-V_chemical_potential_less_that_with_no_outer_waters_kJ_per_mol": -18.4}, {"hydrogen_bonds_given_to_the_outer_waters": 7, "hydrogen_bonds_taken_from_them": 4, "ωB97M-V_charge_on_them_e": 0.1, "B3LYP-D4_bonds_to_the_centre_Å": {"OH": [2.018, 2.028, 2.04, 2.074], "H₂O": [2.307, 2.366]}, "ωB97M-V_chemical_potential_less_that_with_no_outer_waters_kJ_per_mol": -4.7}, {"hydrogen_bonds_given_to_the_outer_waters": 8, "hydrogen_bonds_taken_from_them": 7, "ωB97M-V_charge_on_them_e": -0.05, "B3LYP-D4_bonds_to_the_centre_Å": {"OH": [2.003, 2.031, 2.077, 2.115], "H₂O": [2.304, 2.339]}, "ωB97M-V_chemical_potential_less_that_with_no_outer_waters_kJ_per_mol": -9.5}]}, {"species": "C₂H₆O₂", "spin": "singlet", "the_ligands'_movable_protons_are_on": {"alcohol O": 2}, "most_positive_proton": {"on": "O", "ωB97M-V_charge_e": 0.4, "B3LYP-D4_bond_length_Å": 0.97}, "ωB97M-V_most_negative_donor's_charge_e": -0.66, "ωB97M-V_levels_eV": {"highest filled": -10.149, "lowest empty": 1.141}, "ωB97M-V_dipole_D": 3.26, "ωB97M-V_SMD_solvation_energy_kJ_per_mol": -40.4, "CCSD_T1_diagnostic": 0.0103, "B3LYP-D4_zero_point_energy_kJ_per_mol": 222.2, "symmetry_number": 1, "searched": {"relaxations by the learned potential": 132, "constitutions ranked by DFT": 1, "forms that DFT began to relax": 4}, "its_clusters_with_outer_waters": [{"hydrogen_bonds_given_to_the_outer_waters": 2, "hydrogen_bonds_taken_from_them": 3, "ωB97M-V_charge_on_them_e": -0.06, "ωB97M-V_chemical_potential_less_that_with_no_outer_waters_kJ_per_mol": 10.6}, {"hydrogen_bonds_given_to_the_outer_waters": 2, "hydrogen_bonds_taken_from_them": 3, "ωB97M-V_charge_on_them_e": -0.03, "ωB97M-V_chemical_potential_less_that_with_no_outer_waters_kJ_per_mol": 19.2}, {"hydrogen_bonds_given_to_the_outer_waters": 2, "hydrogen_bonds_taken_from_them": 3, "ωB97M-V_charge_on_them_e": -0.04, "ωB97M-V_chemical_potential_less_that_with_no_outer_waters_kJ_per_mol": 11.1}]}, {"species": "[Zr(C₂H₅O₂)(OH)₃(H₂O)]", "spin": "singlet", "coordination_number": 6, "shape": "distorted octahedral", "opposite_each_other": ["H₂O and OH", "OH and alcohol OH of C₂H₅O₂"], "bonds_to_the_centre": [{"donor": "alcohol O of C₂H₅O₂", "B3LYP-D4_lengths_Å": [2.041], "ωB97M-V_bond_orders": [0.73]}, {"donor": "alcohol OH of C₂H₅O₂", "B3LYP-D4_lengths_Å": [2.369], "ωB97M-V_bond_orders": [0.27]}, {"donor": "OH", "B3LYP-D4_lengths_Å": [2.019, 2.023, 2.031], "ωB97M-V_bond_orders": [0.82, 0.82, 0.78]}, {"donor": "H₂O", "B3LYP-D4_lengths_Å": [2.388], "ωB97M-V_bond_orders": [0.25]}], "ωB97M-V_charges_e": {"Zr": 1.69, "C₂H₅O₂": -0.35, "OH, on average": -0.49, "H₂O": 0.15}, "the_ligands'_movable_protons_are_on": {"alcohol O, bound to the centre": 1}, "most_positive_proton": {"on": "O", "ωB97M-V_charge_e": 0.433, "B3LYP-D4_bond_length_Å": 0.971}, "ωB97M-V_levels_eV": {"highest filled": -9.906, "lowest empty": 0.67}, "ωB97M-V_dipole_D": 14.32, "ωB97M-V_SMD_solvation_energy_kJ_per_mol": -175.0, "CCSD_T1_diagnostic": 0.0157, "B3LYP-D4_zero_point_energy_kJ_per_mol": 356.9, "symmetry_number": 0.5, "searched": {"relaxations by the learned potential": 176, "constitutions ranked by DFT": 27, "forms that DFT began to relax": 9}, "other_forms": [{"form": "[Zr(C₂H₅O₂)(OH)₃(H₂O)₂]", "spin": "singlet", "shape": "octahedral", "donors": {"alcohol O of C₂H₅O₂": 1, "OH": 3, "H₂O": 2}, "the_ligands'_movable_protons_are_on": {"alcohol O": 1}, "free_energy_above_it_with_no_outer_waters_kJ_per_mol": {"ωB97M-V": 13.4, "PBE0-D3(BJ)": 13.3, "r²SCAN-D4": 10.7, "LC-ωPBE-D3(BJ)": 17.8}}, {"form": "[Zr(C₂H₆O₂)(OH)₄(H₂O)]", "spin": "singlet", "shape": "octahedral", "donors": {"alcohol OH of C₂H₆O₂": 1, "OH": 4, "H₂O": 1}, "the_ligands'_movable_protons_are_on": {"alcohol O, bound to the centre": 1, "alcohol O": 1}, "free_energy_above_it_with_no_outer_waters_kJ_per_mol": {"ωB97M-V": 15.8, "PBE0-D3(BJ)": 15.6, "r²SCAN-D4": 13.4, "LC-ωPBE-D3(BJ)": 18.1}}], "B3LYP-D4_harmonic_wavenumbers_cm⁻¹": "79 86 93 109 135 146 158 172 184 196 206 230 242 255 264 270 344 374 386 416 427 465 478 523 541 559 584 604 877 913 1038 1089 1123 1201 1241 1281 1373 1424 1462 1479 1558 2990 3045 3055 3117 3755 3779 3823 3832 3835 3845", "B3LYP-D4_atoms_Å": "Zr 0.000 0.000 0.000; O -1.500 0.628 1.722; C -0.880 1.409 2.768; C 0.513 0.819 2.919; O 1.058 0.600 1.639; H -1.467 1.332 3.696; H -0.836 2.462 2.447; H 0.451 -0.138 3.474; H 1.139 1.508 3.513; O 0.021 -1.977 0.429; O 1.419 0.001 -1.436; O -0.114 2.347 -0.427; O -1.744 -0.051 -1.040; H -2.625 0.240 -0.773; H 1.777 0.786 -1.873; H 0.652 -2.371 1.049; H -0.940 2.667 -0.825; H -2.369 0.990 1.484; H 0.061 2.935 0.326", "forms_compared_with_outer_waters": {"about": "Each is from its own search, and as DFT left it. Their free energies are by ωB97M-V and the learned potential's vibrations, and are unsure by about 10 kJ/mol. ", "forms": [{"form": "[Zr(C₂H₅O₂)(OH)₃(H₂O)]", "spin": "singlet", "shape": "octahedral", "donors": {"alcohol OH of C₂H₅O₂": 1, "alcohol O of C₂H₅O₂": 1, "OH": 3, "H₂O": 1}, "the_ligands'_movable_protons_are_on": {"alcohol O, bound to the centre": 1}, "free_energy_kJ_per_mol": 0}, {"form": "[Zr(C₂H₅O₂)(OH)₃(H₂O)₂]", "spin": "singlet", "shape": "octahedral", "donors": {"alcohol O of C₂H₅O₂": 1, "OH": 3, "H₂O": 2}, "the_ligands'_movable_protons_are_on": {"alcohol O": 1}, "free_energy_kJ_per_mol": 19}]}, "its_clusters_with_outer_waters": [{"hydrogen_bonds_given_to_the_outer_waters": 6, "hydrogen_bonds_taken_from_them": 6, "ωB97M-V_charge_on_them_e": -0.04, "B3LYP-D4_bonds_to_the_centre_Å": {"alcohol O of C₂H₅O₂": [2.1], "alcohol OH of C₂H₅O₂": [2.314], "OH": [1.981, 2.044, 2.084], "H₂O": [2.3]}, "ωB97M-V_chemical_potential_less_that_with_no_outer_waters_kJ_per_mol": -17.0}], "the_first_cluster's_B3LYP-D4_atoms_Å": "Zr 0.000 0.000 0.000; O -1.972 -0.643 1.026; C -2.137 -0.192 2.378; C -0.754 -0.274 3.001; O 0.187 0.246 2.077; H -2.859 -0.832 2.908; H -2.508 0.847 2.373; H -0.506 -1.327 3.229; H -0.732 0.294 3.947; O 0.637 -1.942 -0.051; O 1.647 1.018 -0.420; O -1.209 1.947 -0.206; O -0.997 -0.301 -1.805; H -0.977 -1.214 -2.156; H 1.749 1.710 -1.113; H 1.488 -2.238 0.352; H -2.110 1.800 -0.574; H -2.843 -0.856 0.591; H -1.276 2.624 0.525; O -1.237 3.783 1.728; H -0.450 3.462 2.241; H -1.987 3.707 2.338; O -0.566 -3.103 -2.257; H -0.026 -2.818 -1.481; H -1.406 -3.406 -1.855; O 2.685 -0.525 2.843; H 1.776 -0.228 2.579; H 2.640 -0.652 3.802; O -0.993 -3.627 1.284; H -0.423 -2.965 0.797; H -1.414 -3.106 1.985; O 1.249 -4.821 2.435; H 1.170 -4.774 3.400; H 0.397 -4.462 2.092; O -3.372 0.947 -1.652; H -3.898 0.307 -1.138; H -2.551 0.426 -1.858; O 0.921 2.676 2.943; H 1.738 2.940 2.493; H 0.716 1.767 2.593; O -4.216 -1.397 -0.175; H -4.945 -1.555 0.443; H -3.866 -2.294 -0.413; O 2.874 -2.824 1.320; H 2.380 -3.536 1.786; H 2.862 -2.053 1.936; O -2.886 -3.720 -0.709; H -3.334 -4.578 -0.768; H -2.272 -3.789 0.067; O 1.719 2.861 -2.502; H 0.959 2.432 -2.974; H 1.378 3.718 -2.206; O -0.292 1.463 -3.719; H -0.568 0.802 -3.025; H -1.093 1.975 -3.909"}], "run_times": ["a search by a learned potential (OrbMol-v2, with a cheap continuum), with single points by B3LYP-D4 in C-PCM water in PySCF, 3 runs (3 to 21 atoms): 18 to 189 s each on 8 vCPUs (AMD EPYC).", "relaxation of the likeliest forms by B3LYP-D4 in C-PCM water, in PySCF, 2 runs (18 to 25 atoms): 296 to 610 s each on 8 vCPUs (AMD EPYC, Intel Xeon).", "a search by a learned potential (OrbMol-v2, with a cheap continuum), with single points and forces by B3LYP-D4 in C-PCM water in PySCF, 2 runs (21 to 28 atoms): 198 to 708 s each on 8 vCPUs (AMD EPYC, Intel Xeon).", "relaxation of the likeliest forms by B3LYP-D4 in C-PCM water, in PySCF, 2 runs (3 to 10 atoms): 17 to 72 s each on 4 vCPUs (AMD EPYC).", "vibrations by B3LYP-D4 in C-PCM water, in PySCF, 3 runs (3 to 12 atoms): 5 to 289 s each on 4 vCPUs (AMD EPYC).", "def2-TZVPD single points in PySCF, in four functionals in SMD water, and in ωB97M-V also in C-PCM and a vacuum, 12 runs (3 to 22 atoms): 11 to 742 s each on 4 vCPUs (AMD EPYC, Intel Xeon).", "vibrations by B3LYP-D4 in C-PCM water, in PySCF, 5 runs (15 to 22 atoms): 212 to 602 s each on 16 vCPUs (AMD EPYC).", "a search for forms with more bound waters by a learned potential (OrbMol-v2, with a cheap continuum), with single points by B3LYP-D4 in C-PCM water in PySCF, 2 runs (21 to 28 atoms): 81 to 131 s each on 8 vCPUs (AMD EPYC, Intel Xeon).", "a search of outer waters by a learned potential (OrbMol-v2, with a cheap continuum), 8 runs (46 to 58 atoms): 451 to 1,080 s each on 32 vCPUs (AMD EPYC, Intel Xeon).", "relaxation with outer waters by B3LYP-D4 in C-PCM water, in PySCF, 13 runs (46 to 58 atoms): 384 to 1,254 s each on 16 vCPUs (AMD EPYC, Intel Xeon).", "a search of outer waters by a learned potential (OrbMol-v2, with a cheap continuum), with a closed-shell stand-in for the centre, 5 runs (51 to 58 atoms): 748 to 1,625 s each on 32 vCPUs (AMD EPYC, Intel Xeon).", "vibrations with outer waters by B3LYP-D4 in C-PCM water, in PySCF, 11 runs (46 to 55 atoms): 1,143 to 2,426 s each on 32 vCPUs (AMD EPYC, Intel Xeon).", "def2-TZVPD single points in PySCF, in three functionals in SMD water, 6 runs (46 to 51 atoms): 429 to 1,027 s each on 16 vCPUs (AMD EPYC, Intel Xeon).", "def2-TZVPD single points in PySCF, in three functionals in SMD water, 2 runs (55 to 58 atoms): 687 to 797 s each on 32 vCPUs (AMD EPYC)."]}